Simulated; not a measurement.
{"formula": "IrAs2", "space_group": "P2_1/c", "property": "relaxed structure and ground state", "method": {"name": "optB86b-vdW", "program": "VASP 6.6.1", "in_general": "The crystal is relaxed with density functional theory in VASP, a plane-wave PAW code, using optB86b-vdW, a nonlocal van der Waals functional, with spin. DFT starts from a learned potential's guess (PET-MAD or PET-OMat) where that lies near the starting structure, and from the starting structure too where the guess goes far. A few collinear magnetic orders are tried wherever a moment survives, and the relaxation keeps the starting symmetry unless such an order lowers it. All this is at 0 K, for perfectly ordered crystals, without zero-point energy, spin–orbit coupling or a Hubbard U. VASP gives the energies, forces and stresses, and our own optimiser moves the atoms and the cell, with the stress corrected for the finite cutoff."}, "structure": {"cell": {"a": 6.103, "b": 6.116, "c": 6.21, "beta": 113.12}, "sites": [["Ir", "4e", 0.2275, 0.0001, 0.2077], ["As", "4e", 0.1618, 0.1295, 0.8151], ["As", "4e", 0.3457, 0.6272, 0.1251]], "relaxed_in": "optB86b-vdW", "starting_structure": "a measured one from the Crystallography Open Database", "before_relaxation": {"space_group": "P2_1/c", "cell": {"a": 6.055, "b": 6.072, "c": 6.159, "beta": 113.2}, "sites": [["Ir", "4e", 0.218, 0, 0.207], ["As", "4e", 0.162, 0.134, 0.818], ["As", "4e", 0.349, 0.625, 0.13]]}}, "values": {"volume_Å3_per_atom": 17.76, "density_g_per_cm3": 10.66, "formation_energy_eV_per_atom": -0.458, "band_gap_eV": 0.82, "least_direct_gap_eV": 0.93, "magnetic_order": "none"}, "measured": ["Measured at an unlisted temperature: a = 6.055 Å, b = 6.072 Å, c = 6.159 Å and β = 113.20° (Acta Chemica Scandinavica, 1971; COD 9009907). The relaxed volume is 2.4% larger. In the measured cell, the relaxed fractional coordinates put every atom within 0.06 Å of its measured place."], "notes_on_the_results": {"notes": ["Relaxed IrAs₂: space group P2_1/c, 12 atoms in the primitive cell, 17.76 Å³ per atom, 10.66 g/cm³", "Neighbours: Ir has 6 As at 2.44 to 2.53 Å and 1 Ir at 2.96 Å [IrAs₆ octahedron, angles 81 to 106°]. As1 has 3 Ir (2 at 2.44 and 1 at 2.46 Å) and 1 As at 2.48 Å. As2 has 1 As at 2.48 Å and 3 Ir (1 at 2.51, 1 at 2.52 and 1 at 2.53 Å).", "Formation energy: −0.458 eV per atom, from fcc Ir (space group Fm-3m) and grey As (space group R-3m).", "Magnetism: no moments survive from a start with parallel spins.", "Band gap (optB86b-vdW): 0.82 eV, indirect, from the zone-boundary point k = (0.5, 0, 0) to Γ. The least direct gap is 0.93 eV, at a point near k = (0.42, 0.48, −0.55). Here k is in the reciprocal axes of the conventional cell."]}, "run_times": {"this_calculation": ["VASP, optB86b-vdW single point, 3 runs (12 atoms): from 69 s (3×3×3 k-mesh, spin-polarised, light settings) to 2.6 min (128 k-points) on 16 vCPUs (AMD EPYC), summing to 5.9 min.", "The learned potential PET-OMat, finite-difference Hessian to precondition DFT's relaxation (12 atoms): 12 s on 4 vCPUs (AMD EPYC).", "VASP, optB86b-vdW relaxation (12 atoms, 48 k-points, 3 steps): 3.3 min on 16 vCPUs (AMD EPYC).", "VASP, optB86b-vdW single point with band energies (12 atoms, 96 k-points, bands at 331 k-points): 13 min on 16 vCPUs (AMD EPYC).", "Together these used 6.0 vCPU-hours."]}}